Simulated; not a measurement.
{"material": "amorphous SiO₂/largely crystalline HfO₂ with an oxide layer of 75% Sr and 25% Te", "family": "dipole layers between amorphous silica and largely crystalline hafnia", "design": {"dopant": "Te", "codopant": "Sr", "share": 75}, "added_cations_1e14_per_cm2": {"Sr": 5.44, "Te": 1.81}, "method": "Learned potentials made this structure. NEP89 quenched the two films, and PET-MAD relaxed them, and then, with every mass set to 25 u, melted the middle of the stack at 5000 K, held it at 3200 K for 4.5 ps, cooled it to 1400 K in 9 ps and then to 100 K, and relaxed it. r²SCAN at 500 eV (PAW, Γ point, dipole correction) then relaxed it for up to 12 steps, towards 0.12 eV/Å. Atoms tagged 0 stayed where the potentials put them, and those tagged 2 moved as one body. The undoped stacks' and crystalline oxides' values were calculated beforehand in the DFT code, with the same PAW files. A threshold shift is the vacuum step of a blank, which is the same stack with a layer of HfO₂, less this stack's.", "check_against_measurements": "This method missed its check: for six elements, differences between mean shifts were 0.32 V off, where 0.25 was allowed and predicting no change gives 0.44. That supports a large change's direction, and not its size. The other quantities are unchecked. Measured with Sr alone, in other stacks: the most negative of five caps of unknown dose (Kirsch et al., Applied Physics Letters, 2008), whose shifts were 0.25 to 0.6 V in size (Sivasubramani et al., VLSI Symposium 2007). No measured shift was compared for Te.", "limits": "There is no silicon channel, gate metal or fixed charge, and the layer was put at the interface by hand. The potentials have no explicit long-range electrostatics. PET-MAD's energies favour large dipoles more than r²SCAN's do, so it probably exaggerates differences between layers. The slab's free faces can set its gap. The melt's height is fixed by an assumed volume for each oxide, which the added thickness mostly repeats.", "note": "This is one small glass. Its step scatters from glass to glass by 0.6 to 1.2 V, depending on the layer, so only the mean of many is a prediction. A state's shares are as the DFT code divides it among the atoms, and another division would give other shares.", "zero_of_the_shifts": "The blank only adds HfO₂ to HfO₂, which should shift nothing, yet its vacuum step lies 0.26 ± 0.05 V from that of the stack with no layer, for an unknown cause. So the zero of these shifts is unsure by about that much, and those from the blank were mostly more negative than the measured ones.", "threshold_shift_of_all_cells_V": {"mean": -1.175, "standard_error": 0.09, "cells": 128, "mean_from_the_stack_with_no_layer": -0.911}, "r2SCAN": {"vacuum_step_hafnia_less_silica_eV": -0.888, "slab_gap_eV": 3.792, "highest_filled_state_shares": {"O": 0.94, "Si": 0.05, "Hf": 0.0, "Te": 0.0, "Sr": 0.01}, "lowest_empty_state_shares": {"O": 0.48, "Si": 0.0, "Hf": 0.02, "Te": 0.41, "Sr": 0.08}, "threshold_shift_V": -0.341, "largest_force_left_eV_per_angstrom": 0.175, "dopants": {"Sr": {"effective_coordination_number": 5.14, "oxygen_bond_angstrom": 2.539, "share_of_its_oxygens_on_Si": 0.29, "share_of_its_oxygens_on_Hf": 0.62}, "Te": {"effective_coordination_number": 2.99, "oxygen_bond_angstrom": 1.874, "share_of_its_oxygens_on_Si": 0.0, "share_of_its_oxygens_on_Hf": 0.5}}, "Si_O_Si_bridges": 44, "oxygens_on_one_Si": 8, "O_O_bonds": 0}, "structure_from_the_learned_potentials": {"cell_angstrom": [10.5, 10.5, 29.0], "elements": "O Si O O Si Si O O O O O Si O Si O Si O O Si O O O O Si Si O Si O Si O Si O O O Si Si O O Si O O O Si O Si O Si Si Si O O O Si Si O O O Si O O O O O O O Si O O O O O O O O O Hf Hf O O O O O O O O Hf O O O O O O O Hf O O O O O O Hf Hf O O O O Hf O Hf Hf O O O Hf Hf O O O O Hf O O O Hf O Hf O O O Hf Hf Hf O Hf O Hf O Hf Hf Hf Hf O O Hf O Te Sr Sr O O O O O Te Sr O Sr O Sr O Sr O", "tags": "100000110010011000101101101111001010101110010001001100001110001000001010212211122222122112221212211112211111122111121221112122222222221111221111111111111111111111", "positions_angstrom": [[8.389, 9.427, 9.416], [5.124, 1.172, 6.026], [5.323, 3.706, 8.364], [8.865, 1.651, 5.729], [7.66, 2.62, 6.248], [10.136, 1.412, 6.699], [6.947, 1.197, 16.539], [4.033, 0.313, 10.099], [8.237, 4.099, 5.996], [4.528, 6.225, 8.37], [0.488, 8.36, 12.041], [8.641, 9.618, 7.856], [7.549, 8.554, 5.004], [3.344, 1.212, 12.78], [2.985, 2.428, 11.77], [0.167, 6.698, 8.39], [8.772, 8.165, 7.154], [3.753, 8.69, 8.831], [2.911, 10.025, 9.224], [9.89, 0.076, 7.578], [1.397, 4.457, 11.635], [4.954, 0.967, 12.447], [0.75, 8.021, 7.594], [9.846, 7.401, 11.373], [1.136, 9.878, 11.76], [2.434, 0.303, 7.89], [7.315, 8.728, 10.378], [8.286, 7.965, 11.448], [2.271, 3.44, 10.704], [3.31, 4.266, 9.764], [5.025, 7.752, 8.415], [9.002, 6.321, 5.186], [6.139, 1.785, 10.12], [10.246, 2.674, 7.728], [7.885, 10.338, 16.542], [6.013, 2.256, 8.561], [0.122, 0.331, 12.525], [3.163, 4.462, 6.967], [10.223, 2.665, 9.394], [9.628, 3.451, 12.793], [6.482, 9.905, 11.153], [3.552, 1.296, 5.646], [1.809, 5.321, 6.664], [2.569, 10.247, 12.567], [9.44, 5.14, 6.214], [1.423, 5.681, 8.218], [2.34, 0.419, 6.28], [10.24, 4.436, 11.706], [8.935, 7.883, 5.546], [7.305, 10.165, 7.132], [1.617, 9.824, 10.191], [9.801, 4.107, 10.142], [4.047, 4.688, 8.359], [1.264, 8.144, 6.045], [5.156, 1.198, 7.664], [0.493, 4.634, 5.944], [6.222, 7.87, 9.541], [5.373, 0.583, 10.923], [9.333, 1.526, 9.993], [9.471, 5.82, 7.692], [0.996, 1.225, 5.874], [10.416, 8.448, 5.141], [9.812, 5.98, 12.131], [2.024, 6.709, 5.798], [6.22, 2.295, 5.536], [6.49, 9.203, 6.083], [7.465, 2.416, 7.852], [5.609, 8.139, 6.939], [10.252, 7.177, 9.838], [2.268, 9.375, 5.758], [1.331, 2.529, 9.768], [5.518, 10.246, 5.349], [4.416, 5.072, 23.946], [2.955, 5.073, 20.126], [6.9, 10.32, 22.178], [8.375, 3.321, 23.565], [9.323, 6.83, 19.868], [5.506, 8.509, 20.321], [0.157, 6.841, 18.372], [1.65, 3.318, 22.179], [4.418, 8.57, 23.942], [6.897, 3.322, 22.182], [9.623, 3.329, 21.978], [4.418, 1.571, 23.943], [2.685, 6.741, 18.287], [5.785, 5.072, 22.472], [4.376, 10.323, 21.985], [5.407, 3.194, 18.286], [8.137, 10.381, 18.216], [1.65, 6.818, 22.181], [1.976, 1.566, 23.993], [9.67, 1.573, 23.931], [7.91, 3.326, 18.229], [0.537, 5.068, 22.464], [0.264, 10.394, 18.303], [7.23, 8.572, 23.994], [1.975, 5.065, 23.994], [0.282, 1.563, 20.295], [2.989, 8.606, 19.945], [5.487, 1.602, 20.341], [1.522, 1.629, 18.589], [0.54, 8.567, 22.462], [4.372, 6.823, 21.987], [5.513, 5.068, 20.206], [8.19, 5.07, 20.038], [3.486, 4.279, 15.387], [6.742, 1.574, 18.714], [2.676, 3.376, 18.287], [6.735, 8.507, 18.589], [0.54, 1.567, 22.461], [7.231, 1.57, 23.992], [0.106, 3.317, 18.375], [8.215, 8.589, 19.993], [9.475, 10.311, 19.866], [4.072, 3.336, 19.852], [1.976, 8.569, 23.993], [5.565, 10.305, 18.46], [6.899, 6.82, 22.183], [1.653, 10.318, 22.176], [1.456, 5.054, 18.646], [7.935, 6.762, 18.217], [5.365, 6.9, 18.278], [9.669, 5.073, 23.938], [9.306, 3.336, 19.885], [9.67, 8.569, 23.934], [8.376, 6.819, 23.566], [4.37, 3.326, 21.988], [9.623, 6.822, 21.977], [7.228, 5.07, 23.996], [3.121, 3.317, 23.572], [8.377, 10.319, 23.563], [5.788, 1.57, 22.471], [9.626, 10.321, 21.977], [3.123, 10.317, 23.569], [0.256, 8.615, 20.268], [6.728, 5.068, 18.533], [2.758, 10.449, 18.18], [4.063, 6.844, 19.88], [3.122, 6.817, 23.572], [5.788, 8.571, 22.471], [4.088, 10.335, 19.839], [8.758, 5.154, 15.422], [0.23, 5.074, 20.311], [1.542, 8.68, 18.395], [8.233, 1.558, 20.097], [7.053, 5.075, 14.686], [3.808, 6.546, 16.287], [1.101, 10.475, 14.996], [7.202, 8.864, 16.486], [9.175, 0.107, 15.639], [2.965, 1.596, 20.072], [3.12, 1.591, 14.323], [6.105, 5.191, 16.343], [1.714, 3.701, 15.198], [9.059, 2.744, 16.106], [6.922, 3.231, 14.518], [4.944, 2.393, 15.823], [1.154, 5.079, 16.425], [9.788, 7.176, 16.208], [1.445, 8.459, 16.405], [8.579, 1.443, 12.099], [1.237, 2.153, 16.275]]}, "structure_after_r2SCAN": {"cell_angstrom": [10.5, 10.5, 29.0], "elements": "O Si O O Si Si O O O O O Si O Si O Si O O Si O O O O Si Si O Si O Si O Si O O O Si Si O O Si O O O Si O Si O Si Si Si O O O Si Si O O O Si O O O O O O O Si O O O O O O O O O Hf Hf O O O O O O O O Hf O O O O O O O Hf O O O O O O Hf Hf O O O O Hf O Hf Hf O O O Hf Hf O O O O Hf O O O Hf O Hf O O O Hf Hf Hf O Hf O Hf O Hf Hf Hf Hf O O Hf O Te Sr Sr O O O O O Te Sr O Sr O Sr O Sr O", "tags": "100000110010011000101101101111001010101110010001001100001110001000001010212211122222122112221212211112211111122111121221112122222222221111221111111111111111111111", "positions_angstrom": [[8.399, 9.424, 9.415], [5.124, 1.172, 6.026], [5.323, 3.706, 8.364], [8.865, 1.651, 5.729], [7.66, 2.62, 6.248], [10.136, 1.412, 6.699], [6.46, 2.843, 15.64], [4.048, 0.303, 10.074], [8.237, 4.099, 5.996], [4.528, 6.225, 8.37], [0.439, 8.437, 12.076], [8.641, 9.618, 7.856], [7.549, 8.554, 5.004], [3.389, 1.294, 12.751], [3.072, 2.4, 11.602], [0.167, 6.698, 8.39], [8.772, 8.165, 7.154], [3.753, 8.69, 8.831], [2.91, 10.021, 9.221], [9.89, 0.076, 7.578], [1.392, 4.4, 11.62], [4.977, 0.948, 12.426], [0.75, 8.021, 7.594], [9.849, 7.452, 11.354], [1.122, 9.954, 11.772], [2.434, 0.303, 7.89], [7.315, 8.732, 10.36], [8.27, 7.965, 11.442], [2.272, 3.421, 10.645], [3.287, 4.305, 9.746], [5.025, 7.752, 8.415], [9.002, 6.321, 5.186], [6.143, 1.787, 10.118], [10.246, 2.674, 7.728], [7.276, 11.912, 15.667], [6.013, 2.256, 8.561], [0.045, 0.473, 12.33], [3.163, 4.462, 6.967], [10.198, 2.656, 9.379], [9.631, 3.537, 12.802], [6.49, 9.906, 11.135], [3.552, 1.296, 5.646], [1.809, 5.321, 6.664], [2.532, 10.351, 12.608], [9.44, 5.14, 6.214], [1.423, 5.681, 8.218], [2.34, 0.419, 6.28], [10.236, 4.458, 11.643], [8.935, 7.883, 5.546], [7.305, 10.165, 7.132], [1.644, 9.815, 10.216], [9.789, 4.114, 10.108], [4.047, 4.688, 8.359], [1.264, 8.144, 6.045], [5.156, 1.198, 7.664], [0.493, 4.634, 5.944], [6.219, 7.868, 9.541], [5.371, 0.576, 10.903], [9.266, 1.554, 9.963], [9.471, 5.82, 7.692], [0.996, 1.225, 5.874], [10.416, 8.448, 5.141], [9.851, 6.004, 12.041], [2.024, 6.709, 5.798], [6.22, 2.295, 5.536], [6.49, 9.203, 6.083], [7.465, 2.416, 7.852], [5.609, 8.139, 6.939], [10.265, 7.234, 9.822], [2.268, 9.375, 5.758], [1.303, 2.527, 9.737], [5.518, 10.246, 5.349], [3.894, 6.76, 23.087], [2.454, 6.763, 19.337], [6.378, 12.008, 21.32], [7.853, 5.009, 22.706], [8.778, 8.495, 19.023], [4.996, 10.202, 19.467], [-0.347, 8.52, 17.579], [1.128, 5.006, 21.321], [3.896, 10.258, 23.084], [6.375, 5.01, 21.324], [9.1, 5.017, 21.119], [3.896, 3.258, 23.084], [2.191, 8.434, 17.498], [5.263, 6.76, 21.614], [3.853, 12.011, 21.127], [4.912, 4.848, 17.419], [7.629, 11.988, 17.309], [1.128, 8.505, 21.323], [1.454, 3.254, 23.134], [9.148, 3.261, 23.073], [7.426, 4.997, 17.329], [0.015, 6.756, 21.606], [-0.242, 12.086, 17.404], [6.708, 10.26, 23.135], [1.453, 6.753, 23.136], [-0.23, 3.245, 19.432], [2.491, 10.288, 19.151], [5.0, 3.295, 19.48], [1.047, 3.324, 17.777], [0.018, 10.255, 21.604], [3.85, 8.511, 21.128], [5.007, 6.746, 19.334], [7.673, 6.734, 19.16], [2.966, 5.896, 14.468], [6.248, 3.254, 17.835], [2.196, 5.087, 17.486], [6.202, 10.162, 17.731], [0.018, 3.255, 21.603], [6.709, 3.258, 23.134], [-0.36, 5.012, 17.505], [7.706, 10.27, 19.14], [8.96, 11.987, 18.98], [3.595, 5.025, 19.009], [1.454, 10.257, 23.134], [5.06, 12.0, 17.61], [6.377, 8.508, 21.324], [1.131, 12.006, 21.318], [0.982, 6.75, 17.876], [7.437, 8.442, 17.35], [4.852, 8.586, 17.425], [9.147, 6.761, 23.08], [8.808, 5.01, 18.991], [9.148, 10.257, 23.075], [7.854, 8.507, 22.708], [3.848, 5.014, 21.129], [9.101, 8.51, 21.119], [6.706, 6.758, 23.137], [2.599, 5.005, 22.713], [7.854, 12.007, 22.704], [5.265, 3.258, 21.613], [9.104, 12.009, 21.119], [2.6, 12.005, 22.71], [-0.252, 10.322, 19.417], [6.22, 6.735, 17.645], [2.242, 12.112, 17.377], [3.581, 8.52, 19.035], [2.6, 8.505, 22.713], [5.266, 10.259, 21.612], [3.594, 12.023, 18.993], [8.2, 6.804, 14.498], [-0.301, 6.744, 19.475], [1.04, 10.326, 17.66], [7.738, 3.217, 19.194], [6.44, 6.76, 13.879], [3.102, 8.457, 15.35], [0.659, 12.07, 14.54], [6.495, 10.502, 15.635], [8.547, 1.506, 14.695], [2.474, 3.286, 19.243], [3.158, 1.931, 14.169], [5.588, 6.883, 15.546], [1.161, 5.48, 14.495], [8.461, 4.297, 15.021], [6.319, 4.92, 13.711], [4.345, 3.929, 15.041], [0.758, 6.896, 15.678], [9.3, 8.798, 15.392], [0.996, 10.002, 15.666], [8.402, 1.527, 12.055], [0.981, 3.851, 15.488]]}, "run_times": ["melt and quench of 2 cells with the learned potential PET-MAD, 64 runs (162 atoms): 2,706 to 5,179 s each on 4 vCPUs (AMD EPYC, Intel Xeon).", "r²SCAN relaxation, 128 runs (162 atoms): 121 to 1,333 s each on 16 vCPUs (AMD EPYC, Intel Xeon).", "HSE06 single point, 4 runs (162 atoms): 609 to 1,243 s each on 16 vCPUs (AMD EPYC, Intel Xeon)."]}